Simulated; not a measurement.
{"formula": "TiTa2Pt", "space_group": "P4_2/mmc", "property": "optical response and colour of a metal", "method": {"name": "r²SCAN", "program": "dft", "known_error": "In our tests on 21 metals, its reflectance near 633 nm missed the measured one by 4 percentage points in the median, but by 19 to 28 in copper, TiN and AuAl₂, and in an earlier test by 38 in VN."}, "notes": ["The spectrum is that of independent particles, without local fields or spin–orbit coupling. The free electrons' damping isn't calculated, but taken as 0.1 eV. The transitions between bands are smeared by 0.1 eV, and their lifetimes, which would smooth peaks and dips, are left out.", "A reflectance is a flat surface's at normal incidence, and the colour is that of its mirror reflection in daylight. They and ε are means over polarisations. The film is free-standing and has that mean ε, and the sunlight is AM1.5G. The sphere is far smaller than the wavelength, and a value for a range is a mean over photon energy.", "The lowest plasmon is taken as the first energy at which ε₁ rises through zero with an ε₂ under 2, or under 5 if that zero is sharp. The strongest peak of energy loss can lie far higher. Over 8 eV ε₁ often grazes zero, so the plasmon can be many eV wide, and another zero could have counted. Its energy hasn't been tested against measurement."], "caution": "The crystal's structure or ground state is in some doubt; see the notes after the results.", "structure": {"cell": {"a": 5.145, "c": 5.07}, "sites": [["Ti", "2e", 0, 0, 0.25], ["Ta", "4k", 0.2504, 0.5, 0.5], ["Pt", "2c", 0, 0.5, 0]], "relaxed_in": "r²SCAN", "starting_structure": "a calculated one from the Open Quantum Materials Database"}, "values": {"unscreened_plasma_energy_of_free_electrons_eV": 3.46, "least_unscreened_plasma_energy_over_polarisations_eV": 3.2, "polarisation_of_plasmon_and_onset": "along c", "lowest_plasmon_eV": 16.37, "interband_onset_eV": null, "reflectance_percent": {"450 nm": 63, "550 nm": 65, "633 nm": 66, "650 nm": 66}, "permittivity_at_633_nm": {"ε1": -6.4, "ε2": 37}, "interband_ε2": {"0.5 eV": 77, "0.75 eV": 59, "1 eV": 44, "1.25 eV": 43, "1.5 eV": 51, "2 eV": 36, "3 eV": 15, "5 eV": 12}, "plasmonic_quality_−ε1/ε2_at_633_nm": 0.17, "colour_CIELAB": {"L*": 85, "a*": -1, "b*": 2, "C*": 2}, "sunlight_absorbed_by_an_opaque_piece_percent": 35, "daylight_through_a_10_nm_film_percent": 12, "width_of_hyperbolic_range_eV": 0.0, "absorption_of_a_small_sphere_in_water_um2_per_um3": {"400 to 700 nm": 11, "700 to 1350 nm": 2.8}, "mean_interband_ε2_from_800_to_2500_nm": 53}, "ground_state": {"method": "r²SCAN", "program": "dft", "energy_above_hull_meV_per_atom": 8, "magnetic_order": "none"}, "notes_on_the_results": {"notes": ["The free electrons' plasma energy is 3.46 eV (3.2 across c and 3.9 along c). The plasmon is given for light polarised along c, where the crystal conducts best. That polarisation's ε₁ first rises through zero at 0.52 eV, but with an ε₂ of 82 that is too damped to count as a plasmon. The lowest zero that is sharp, or has little loss, is the plasmon at 16.37 eV.", "Up to 8 eV, the mean ε₂ of the transitions between bands has local peaks of 80 at 0.4 eV, 51 at 1.5 eV and 12 at 5.0 eV. For light polarised along c, the ε₂ of the transitions between bands is already over 1 at 0.3 eV, the lowest energy that is looked at, so no onset is given. A clear window, in which it stays under 1 just above the plasmon, is looked for only where the plasmon lies under 5 eV.", "Between 0.5 and 5 eV, a small sphere of it in water absorbs with its most prominent peak at 3.60 eV, where its cross-section for each volume is 45 μm² per μm³ and ε is −2.3 + 6.9i for the polarisation that absorbs most. The sphere's plasmon needs ε₁ near −3.5 and a small ε₂.", "From 0.58 eV to 0.92 eV, ε₁ is negative for one polarisation and positive for another, and that is the widest of several such stretches. But to count as hyperbolic it has to be larger in size than ε₂ in both, and no such range is 0.05 eV wide. Within that stretch it comes nearest at 0.68 eV, where ε is 12 + 68i across c and −1.6 + 68i along c.", "The remaining notes are on the crystal's structure and ground state.", "The crystal lies 8 meV per atom above another structure of this formula, one from OQMD in space group Ama2."]}, "run_times": {"this_property": ["r²SCAN single point with independent-particle optics (8 atoms, 432 k-points, 138 bands, k·p interpolation between the k-points): 1.9 min on 4 vCPUs (Intel Xeon)."]}}